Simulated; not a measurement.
{"formula": "La5Nb2O12", "space_group": "C2/m", "property": "Bader charges", "method": {"name": "r²SCAN, with Bader's analysis of the density", "program": "our DFT code", "known_error": "In our tests on over 100 crystals, our DFT code's and VASP's mean charges of an element differed by 0.01 e in the median, and by about 0.3 e at most, in perchlorates, where our DFT code's match a calculation with all the electrons."}, "notes": ["Sites are numbered by element in the order of the structure's list, and are given only where an element's atoms differ by 0.05 e or more.", "A Bader charge is not an oxidation state: in a salt it's usually smaller, and in an alloy it also counts how the atoms share the space.", "Our own script averages the atoms' charges, and gives any maximum of the density on a bond between two like atoms of a non-metal or metalloid to those atoms.", "The remaining notes are on the crystal's structure and ground state.", "r²SCAN can choose the wrong magnetic order, or give one to a crystal that really has none."], "caution": "The crystal's structure or ground state is in some doubt; see the notes after the results.", "structure": {"cell": {"a": 12.963, "b": 6.119, "c": 7.856, "beta": 107.49}, "sites": [["La", "2a", 0, 0, 0], ["La", "4i", 0.3078, 0, 0.1408], ["La", "4i", 0.3084, 0, 0.6691], ["Nb", "4h", 0, 0.2334, 0.5], ["O", "4i", 0.0016, 0, 0.6853], ["O", "4i", 0.4989, 0, 0.6722], ["O", "8j", 0.1561, 0.2495, 0.0789], ["O", "8j", 0.1577, 0.261, 0.5776]], "relaxed_in": "r²SCAN", "starting_structure": "a calculated one from the Alexandria database"}, "values": {"mean_charges_e": {"La": 2.16, "Nb": 2.62, "O": -1.34}, "charges_of_unlike_sites_e": {"La1": 2.2, "La2": 2.13, "La3": 2.17, "O1": -1.29, "O2": -1.34, "O3": -1.39, "O4": -1.31}, "mean_basin_volumes_Å3": {"La": 19.0, "Nb": 9.7, "O": 15.2}}, "ground_state": {"method": "r²SCAN", "program": "our DFT code", "energy_above_hull_meV_per_atom": 12, "magnetic_order": "antiferromagnetic"}, "notes_on_the_results": {"notes": ["The remaining notes are on the crystal's structure and ground state.", "Where a spin is spread over several atoms, as here, the gap in r²SCAN was typically about half of HSE06's in our tests."]}, "run_times": {"this_property": ["Our DFT code, r²SCAN single point with Bader charges (38 atoms, 108 k-points, spin-polarised): 1.8 min on 16 vCPUs (AMD EPYC)."]}}